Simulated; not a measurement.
{"step": "CH3* + O* → CH2* + OH*", "face": "Mo(111)", "about": "Part of a network of reactions for the thermal atomic layer deposition of Mo on itself. The slab was cut from the crystal at rev-vdW-DF2's lattice (a = 3.149 Å), and is 9.7 Å thick, with its lowest 50% of atoms held. In rev-vdW-DF2 its surface energy is 8% above that of the lowest face that was tried, (110). In rev-vdW-DF2's tests of this slab with Cl, CO and an adatom, a finer k-mesh than the energies' moved an energy of adsorption by up to 0.03 eV (1.5%), a wider cell (where the site was the same) by 0.010 eV (0.6%), and more held layers by 0.06 eV (3.7%), where the percentages are of those energies' mean size.", "method": "Plane-wave PAW DFT in our DFT code. rev-vdW-DF2 made the structures and vibrations, from starts that learned potentials proposed, and r²SCAN+rVV10, optB88-vdW and RPBE are single points on those structures. optB88-vdW is close kin to rev-vdW-DF2, so their agreement shows little, and RPBE has no dispersion, so it binds large fragments too weakly. A star marks what is adsorbed. Each fragment is alone in its cell on a clean face, where a film that grows is crowded and rough. Energies are electronic, with no zero-point energy unless they say so. The slab is Mo84, with its lowest 42 atoms held, in a cell of 1.20 nm² by 25 Å, with a dipole correction. Its k-mesh is 2×2 shifted for structures and 3×3 shifted for energies, which are extrapolated from a Gaussian smearing of 0.2 eV. Each energy had a search for lower electronic states. rev-vdW-DF2's also tested for a magnet, and the other methods have spin only where it found one. Wavenumbers are with the slab held still, so by the reduced mass the stretch of a bond to one of its atoms is too low, by up to about half where that atom is much the lighter. Reactants and products are each at their lowest found, and apart, from runs that aren't among those timed here. Atoms count as bonded within 1.22 times the sum of their covalent radii plus 0.1 Å, and hollows of different stacking aren't told apart.", "search": "The learned potential PET-MAD began 18 scans and 40 guesses with the bonds half made, and refined the lowest, which it also tried at 24 other places. Another learned potential climbed from 32 copies of the lowest tops. DFT tried 1 of the lowest paths, and a lower one may exist. Moves between sites and conformers are taken to be faster than the step. One calculator jumped between all these structures, which is the likely cause of any warning on its trajectory's energy.", "known_errors": ["Against 15 barriers of small molecules on Ru, Rh, Ir and NiAl, derived from measurements (three are those of functionals that match molecular beams, one of them RPBE), the mean absolute error was 0.41 eV (46% of the mean size) in rev-vdW-DF2, 0.50 (55%) in r²SCAN+rVV10, 0.35 (39%) in optB88-vdW and 0.16 (18%) in RPBE. On average rev-vdW-DF2 put the 7 from the gas 0.56 eV (77%) too low, the 5 splittings on the surface 0.29 eV (31%) too low and the 3 recombinations 0.28 eV (22%) too high. In rev-vdW-DF2, 29 differences between them of over 0.2 eV (0.87 on average) were 58% off, and 86% had the right sign. So rev-vdW-DF2 missed our pass mark (0.2 eV and 25%, with differences under 50% off and 85% right in sign). RPBE met it. Trends between faces are barely tested. No measured case had a halogen, a precursor or a large ligand, or was on Mo or a silicide.", "A random 162 steps were searched again on PET-MAD alone, about three times as hard and from another seed. In rev-vdW-DF2 its top was over 0.1 eV lower (about 14% of a typical barrier) in 24, and that much higher in 11. Only 10 of the lower ones were converged saddles that lead to the products, and those were at most 0.5 eV lower.", "As a test of the program alone, VASP made r²SCAN+rVV10 single points on the same structures for 1099 steps of smaller fragments without spin. Its barriers differed from our DFT code's by a mean 0.004 eV (0.6% of their mean size), and by at most 0.03."], "outcome": "The top is a saddle that was converged on DFT's forces, with a negative curvature along its mode. DFT relaxations from its two sides gave the structures before and after it. Those could stop at 0.05 eV/Å, so either may be a shelf and no true minimum.", "top_above_the_reactants_eV": {"rev-vdW-DF2": 1.06, "r²SCAN+rVV10": 1.12, "optB88-vdW": 1.12, "RPBE": 0.98, "range": "0.14 eV, 13% of their mean size (0.06 eV without RPBE)"}, "reaction_energy_eV": {"rev-vdW-DF2": 0.54, "r²SCAN+rVV10": 0.56, "optB88-vdW": 0.54, "RPBE": 0.34, "range": "0.22 eV, 44% of their mean size (0.02 eV without RPBE)", "signs": "agree"}, "rates": {"about": "By transition-state theory, at kT/h over the highest in free energy of the top and the two sides, with no tunnelling, diffusion or count of equivalent paths. Where two fragments meet, a constant is per site, and is to be multiplied by both coverages. The adsorbate's atoms vibrate harmonically on a rigid slab, with imaginary modes and those under 50 cm⁻¹ raised to that, which understates the entropy of what is loosely bound.", "°C": [200, 300, 400], "forward": {"rev-vdW-DF2_zero_point_change_to_the_top_eV": -0.13, "rev-vdW-DF2_prefactor_over_the_top_at_300_°C_per_s": "3.6e+12", "log10_rate_constant_per_s": {"rev-vdW-DF2": [2.6, 4.4, 5.6], "r²SCAN+rVV10": [1.9, 3.8, 5.1], "optB88-vdW": [2.0, 3.9, 5.2], "RPBE": [3.5, 5.1, 6.2], "range": [1.6, 1.3, 1.1], "range_without_RPBE": [0.7, 0.6, 0.5]}}, "backward": {"rev-vdW-DF2_zero_point_change_to_the_top_eV": -0.11, "rev-vdW-DF2_prefactor_over_the_top_at_300_°C_per_s": "1.9e+12", "log10_rate_constant_per_s": {"rev-vdW-DF2": [7.9, 8.7, 9.2], "r²SCAN+rVV10": [7.5, 8.3, 8.9], "optB88-vdW": [7.3, 8.2, 8.8], "RPBE": [6.7, 7.7, 8.3], "range": [1.2, 1.0, 0.9], "range_without_RPBE": [0.6, 0.5, 0.4]}}}, "in_rev-vdW-DF2": {"apart": {"CH3*": "C to 3 Mo", "O*": "O to 4 Mo", "CH2*": "C to 3 Mo", "OH*": "O to 2 Mo"}, "along_the_path": {"before": {"eV_against_the_top_on_the_structures_mesh": -0.88, "parting_C1–H2_Å": 1.13, "forming_H2–O5_Å": 2.88, "bonded": "C to 3 Mo; H to 1 Mo; O to 2 Mo"}, "top": {"eV_against_the_top_on_the_structures_mesh": 0.0, "parting_C1–H2_Å": 1.47, "forming_H2–O5_Å": 1.28, "bonded": "C to 3 Mo; H to 1 Mo; O to 2 Mo"}, "after": {"eV_against_the_top_on_the_structures_mesh": -0.61, "parting_C1–H2_Å": 3.0, "forming_H2–O5_Å": 0.98, "bonded": "C to 3 Mo; O to 2 Mo"}}, "at_the_top": {"bonds_to_the_slab_Å": {"C1–Mo(s)": [2.29, 2.3, 2.56], "H4–Mo(s)": [2.12], "O5–Mo(s)": [2.04, 2.09]}, "own_bonds_Å": {"C1–H3": 1.11, "C1–H4": 1.14}, "bader_charge_e": -1.5, "bader_charges_e": {"C1": -0.76, "H2": 0.38, "H3": 0.01, "H4": -0.04, "O5": -1.09}, "work_function_eV": {"clean": 4.27, "with_it": 4.28}, "d_band_centre_of_the_bonded_atoms_when_clean_eV": -0.14, "largest_move_of_a_slab_atom_Å": 0.19, "wavenumbers_cm-1": "1514i 174 222 265 409 433 496 533 723 894 1192 1274 1305 2497 2902", "structure_Å": "C1 0.00 0.00 1.21; H2 -0.33 -1.43 1.29; H3 0.44 0.38 2.15; H4 -1.13 -0.03 1.41; O5 -0.83 -2.60 1.16; Mo(s) 0.76 1.07 -0.67; Mo(s) -1.73 1.48 0.04; Mo(s) 1.53 -1.28 0.06; Mo(s) -0.08 -3.31 -0.66; Mo(s) -2.55 -2.74 0.07"}}, "run_times": ["a search for a fragment's poses with the learned potential PET-MAD (88 atoms): 76 s on 16 vCPUs (AMD EPYC).", "a search for a step's saddles with the learned potential PET-MAD (89 atoms): 1,933 s on 16 vCPUs (Intel Xeon).", "rev-vdW-DF2 search for a saddle and its ends in our DFT code, with the learned potential PET-MAD choosing the steps (89 atoms): 543 s on 16 vCPUs (AMD EPYC).", "rev-vdW-DF2 relaxation of a slab in our DFT code (84 atoms): 71 s on 16 vCPUs (Intel Xeon).", "rev-vdW-DF2 single point on a slab in our DFT code, with a search for lower electronic states, 3 runs (84 to 89 atoms): 55 to 929 s each on 16 vCPUs (AMD EPYC, Intel Xeon).", "r²SCAN+rVV10 single point on a slab in our DFT code, with a search for lower electronic states, 2 runs (84 to 89 atoms): 183 to 214 s each on 16 vCPUs (AMD EPYC).", "optB88-vdW single point on a slab in our DFT code, with a search for lower electronic states, 2 runs (84 to 89 atoms): 77 to 81 s each on 16 vCPUs (AMD EPYC, Intel Xeon).", "RPBE single point on a slab in our DFT code, with a search for lower electronic states, 2 runs (84 to 89 atoms): 168 to 232 s each on 16 vCPUs (Intel Xeon).", "searches for saddles and their ends with a learned potential, and not DFT (89 atoms): 26 s on one shared H100.", "rev-vdW-DF2 force constants of an adsorbate by finite differences in our DFT code (89 atoms): 551 s on 16 vCPUs (AMD EPYC)."]}